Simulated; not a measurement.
{"formula": "KHoP4O12", "space_group": "C2/c", "property": "Bader charges", "method": {"name": "r²SCAN, with Bader's analysis of the density", "program": "our DFT code", "known_error": "In our tests on ten compounds of lanthanides with 4f in the core, our DFT code's charge on the lanthanide was 0.03 to 0.08 e higher than VASP's, and no other element's differed by more."}, "notes": ["Sites are numbered by element in the order of the structure's list, and are given only where an element's atoms differ by 0.05 e or more.", "A Bader charge is not an oxidation state: in a salt it's usually smaller, and in an alloy it also counts how the atoms share the space.", "Our own script averages the atoms' charges, and gives any maximum of the density on a bond between two like atoms of a non-metal or metalloid to those atoms.", "The remaining notes are on the crystal's structure and ground state.", "Ho is calculated as trivalent, with its 4f electrons held in the core, so their moment and levels are left out. Its PAW file is pslibrary's, regenerated with an added f projector that was set by agreement with VASP.", "The gap in r²SCAN is usually too narrow, but the 4f levels that are left out, above all Pr's and Tb's, can really lie inside a wide gap, and make the real one narrower still."], "structure": {"cell": {"a": 7.796, "b": 12.299, "c": 10.398, "beta": 111.1}, "sites": [["K", "4e", 0, 0.1837, 0.25], ["Ho", "4e", 0, 0.8809, 0.25], ["P", "8f", 0.0427, 0.3282, 0.9972], ["P", "8f", 0.2198, 0.4766, 0.4395], ["O", "8f", 0.0561, 0.2414, 0.6018], ["O", "8f", 0.0676, 0.429, 0.91], ["O", "8f", 0.0995, 0.3702, 0.4334], ["O", "8f", 0.1444, 0.01, 0.4176], ["O", "8f", 0.2135, 0.3003, 0.1149], ["O", "8f", 0.2195, 0.0289, 0.6796]], "relaxed_in": "r²SCAN", "starting_structure": "a calculated one from the Materials Project"}, "values": {"mean_charges_e": {"K": 0.9, "Ho": 2.38, "P": 3.88, "O": -1.57}, "charges_of_unlike_sites_e": {"O1": -1.54, "O2": -1.61, "O3": -1.61, "O4": -1.55, "O5": -1.55, "O6": -1.54}, "mean_basin_volumes_Å3": {"K": 20.5, "Ho": 12.5, "P": 2.8, "O": 15.7}}, "ground_state": {"method": "r²SCAN", "program": "our DFT code", "energy_above_hull_meV_per_atom": 0, "magnetic_order_without_4f_moments": "none"}, "run_times": {"this_property": ["Our DFT code, r²SCAN single point with Bader charges (36 atoms, 100 k-points): 34 s on 16 vCPUs (AMD EPYC)."]}}